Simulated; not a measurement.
{"formula": "In5Bi3", "space_group": "Cmmm", "property": "orbital make-up of the electronic states", "method": {"name": "r²SCAN+rVV10, with Löwdin's projections of the states", "program": "our DFT code", "known_error": "In our tests on 61 crystals, our DFT code and VASP agreed within 0.05 eV on a centre and 1 point on a share nine times in ten, but another choice of orbitals often changes a share by 10 to 60% of itself, and typically moves a centre by 0.1 eV, or by 0.3 for an early metal's d and 0.7 for a metal's p."}, "notes": ["Our DFT code projects the states on free atoms' orbitals, made orthogonal by Löwdin's method, and our own script averages over energy, so counts and shares are approximate.", "A shell's centre is the mean energy of the middle 80% of its filled states, over all its element's atoms, and its marks are the means around their 10% and 90% points. Its count includes its share of the bonds, so a formally empty shell has one too.", "Energies are from the Fermi level, and states are counted down to −17 eV. A shell may have gaps between its marks, so its centre is a mean and needn't be a level. Weight in a distant band can pull a mark far out, and the centre too.", "Densities of states are of both spins, and are converged to about 5%, except beside narrow peaks and in dips. Those at the Fermi level are averaged over about 0.1 eV, so beside a steep edge they take in its tail.", "The rest of the states lies in shells that aren't named, such as most elements' outer s, or in no orbital, as between the atoms.", "These states are calculated without spin–orbit coupling, which would split Bi 6p and In 5p."], "caution": "The crystal's structure or ground state is in some doubt; see the notes after the results.", "structure": {"cell": {"a": 11.429, "b": 11.578, "c": 3.424}, "sites": [["In", "2a", 0, 0, 0], ["In", "4e", 0.25, 0.25, 0], ["In", "4j", 0, 0.2491, 0.5], ["Bi", "2b", 0.5, 0, 0], ["Bi", "4h", 0.2469, 0, 0.5]], "relaxed_in": "r²SCAN+rVV10", "starting_structure": "a calculated one from the Alexandria database"}, "values": {"filled_shells": {"In 5s": {"electrons_per_atom": 1.4, "centre_eV": -4.45, "lower_mark_eV": -7.6, "upper_mark_eV": -1.0}, "In 5p": {"electrons_per_atom": 1.6, "centre_eV": -3.59, "lower_mark_eV": null, "upper_mark_eV": -0.5}, "Bi 6s": {"electrons_per_atom": 1.8, "centre_eV": -10.72, "lower_mark_eV": -12.7, "upper_mark_eV": -4.8}, "Bi 6p": {"electrons_per_atom": 3.0, "centre_eV": -2.87, "lower_mark_eV": -7.0, "upper_mark_eV": -0.5}}, "states_at_the_fermi_level_per_eV_per_atom": 0.54, "mean_states_per_eV_per_atom_in_ranges_from_the_fermi_level": {"−1.5 to 0 eV": 0.51, "−0.3 to 0 eV": 0.5, "0 to 0.3 eV": 0.53, "0 to 1.5 eV": 0.51}, "shares_at_the_fermi_level_percent": {"Bi 6p": 42, "In 5p": 37, "In 5s": 16, "Bi 6s": 3, "the rest": 3}, "states_at_the_fermi_level_per_eV_per_atom_of_its_element": {"In 5s": 0.13, "In 5p": 0.32, "Bi 6s": 0.038, "Bi 6p": 0.61}}, "ground_state": {"method": "r²SCAN+rVV10", "program": "our DFT code", "energy_above_hull_meV_per_atom": 109, "magnetic_order": "none"}, "notes_on_the_results": {"notes": ["Part of In 5p lies far down, among the s bands, which pull its lower mark down to −9.7 eV, so that isn't given as a value.", "Within 1.5 eV of the Fermi level the density of states, per eV and atom and averaged over about 0.1 eV, is highest (0.55) at +0.10 eV. Within 1.5 eV of the Fermi level it is lowest (0.48) at +1.40 eV.", "The remaining notes are on the crystal's structure and ground state.", "Another structure of this formula, one from the Materials Project in space group I4/mcm, lies 54 meV per atom below the crystal."]}, "run_times": {"this_property": ["Our DFT code, r²SCAN+rVV10 single point with density of states (8 atoms, 250 k-points, 1,216-point k-mesh for the density of states): 47 s on 16 vCPUs (Intel Xeon)."]}}